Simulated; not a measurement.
{"formula": "GdCu3Fe4O12", "space_group": "Im-3", "property": "a calculation that gave no result", "of": {"calculation": "a slab", "settings": {"faces": 3, "most_electrons": 3000, "hybrid_electrons": 1200, "states": true, "thickness": 12, "hybrid": true}, "face": "(1 1 1)"}, "method": {"name": "a slab, for the crystal as relaxed in r²SCAN+U (U = 2.5 eV on Fe)", "program": "dft"}, "notes": ["The remaining notes are on the crystal's structure and ground state.", "The measured crystal that matches it was made under high pressure, and may be only metastable at normal pressure.", "r²SCAN binds monovalent Cu in oxides too weakly against divalent Cu and the metal, by about 0.1 eV for each Cu atom in our test against measurement. So it makes Cu₂O unstable against CuO and Cu, though the real one is stable.", "In our tests on oxides, the gap in r²SCAN with a U missed measured ones by 0.5 eV on average, and was about as often too wide as too narrow.", "r²SCAN+U can choose the wrong magnetic order, or give one to a crystal that really has none."], "caution": "Some of these results are doubtful; see the notes after them.", "structure": {"cell": {"a": 7.379}, "sites": [["Gd", "2a", 0, 0, 0], ["Cu", "6b", 0, 0.5, 0.5], ["Fe", "8c", 0.25, 0.25, 0.25], ["O", "24g", 0, 0.1654, 0.3096]], "relaxed_in": "r²SCAN+U (U = 2.5 eV on Fe)", "starting_structure": "a measured one from the Crystallography Open Database"}, "ground_state": {"method": "r²SCAN+U", "program": "dft", "energy_above_hull_meV_per_atom": 13, "magnetic_order": "antiferromagnetic"}, "notes_on_the_results": {"notes": ["Those differ slightly, which adds to the error of any difference between the runs, and can by itself fail a check.", "The slab of (1 1 1) gave no values. A run needed more time or memory than it was given."]}, "run_times": {"this_calculation": ["The learned potential PET-OMat, first guess at the structure, which DFT may not use (40 atoms): 8 s on 4 vCPUs (Intel Xeon).", "The learned potential PET-OMat, screening and relaxations of candidate slabs, 7 runs: from 10 s (at most 96 atoms) to 3.3 min (at most 189 atoms, 1 face) on 16 vCPUs, summing to 12 min.", "r²SCAN+U single point, 10 runs (spin-polarised): from 76 s (80 atoms, 9 k-points, cell with vacuum) to 20 min (80 atoms, 48 k-points, cell with vacuum) on 16 vCPUs, summing to 94 min.", "r²SCAN+U single point, 3 runs (40 atoms, spin-polarised): from 30 s (24 k-points) to 72 s (30 k-points) on 4 vCPUs (Intel Xeon), summing to 2.9 min.", "r²SCAN+U single point, 2 runs (spin-polarised, cell with vacuum): 10 min (120 atoms, 48 k-points) and 64 min (240 atoms, 30 k-points) on 32 vCPUs.", "r²SCAN+U relaxation in a fixed cell, 4 runs (spin-polarised, cell with vacuum): from 3.8 min (80 atoms, 9 k-points, 6 steps) to 12 min (120 atoms, 9 k-points, 5 steps) on 16 vCPUs (Intel Xeon), summing to 31 min.", "r²SCAN+U relaxation in a fixed cell (120 atoms, 20 k-points, spin-polarised, cell with vacuum, 6 steps): 12 min on 32 vCPUs (Intel Xeon).", "r²SCAN+U single point with band energies (120 atoms, 48 k-points, bands at 17 k-points, spin-polarised, cell with vacuum): 27 min on 32 vCPUs (Intel Xeon).", "r²SCAN+U single point with band energies (40 atoms, 3×3×3 k-mesh, bands at 1 k-point, spin-polarised): 34 s on 4 vCPUs (Intel Xeon).", "r²SCAN+U single point with band energies (120 atoms, 16 k-points, bands at 20 k-points, spin-polarised, cell with vacuum): 20 min on 16 vCPUs (Intel Xeon).", "HSE06 single point with band energies (40 atoms, 3×3×3 k-mesh, bands at 2 k-points, spin-polarised): 78 s on 32 vCPUs (Intel Xeon).", "HSE06 single point (80 atoms, 6 k-points, spin-polarised, cell with vacuum): 21 min on 16 vCPUs (Intel Xeon).", "HSE06 single point (80 atoms, 9 k-points, spin-polarised, cell with vacuum): 17 min on 32 vCPUs (Intel Xeon).", "r²SCAN+U single point, with its SCF unconverged (200 atoms, 4 k-points, spin-polarised, cell with vacuum): 73 min on 32 vCPUs (AMD EPYC).", "r²SCAN+U single point, out of memory (200 atoms, 4 k-points, spin-polarised, cell with vacuum): 11 s on 32 vCPUs (AMD EPYC).", "r²SCAN+U single point (200 atoms, 4 k-points, spin-polarised, cell with vacuum): 20 min on 32 vCPUs (Intel Xeon).", "r²SCAN+U single point, unfinished (200 atoms, 36 k-points, spin-polarised, cell with vacuum): 23 min on 32 vCPUs (Intel Xeon).", "Together these used 179 vCPU-hours."]}}